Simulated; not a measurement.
{"formula": "Ba2Ir3Al9", "space_group": "Cmcm", "property": "relaxed structure and formation energy", "method": {"name": "r²SCAN", "program": "dft", "known_error": "On alloys and other crystals with few anions or none in our tests, it missed measured formation enthalpies by 0.05 eV per atom and volumes by 1.5% on average. Its competing phases and elements may have used any of our builds. Put on one zero, their energies agreed within 0.13 meV per atom in nine of ten, but about one magnetic run in fifty ended in another state."}, "notes": ["A learned potential took the relaxation's first steps, and DFT finished it. No distortion of lower symmetry was looked for, except any that an order of spins or orbitals brings, so the crystal may be unstable against one.", "The values with spin–orbit coupling rest on a further run, with no atom moved. All the others leave it out.", "The hull is built from a list of measured and predicted phases of these elements, in the same method. Most of those were relaxed by a learned potential and then loosely by DFT, which in a few left the potential's cell as it was.", "In our tests the cohesive energies of 22 transition metals missed by 0.4 eV per atom on average, and a compound carries its elements' errors in proportion.", "The states at the Fermi level are averaged over about 0.1 eV.", "A label such as Ir1 counts that element's sites, in the structure's order.", "The formation energy is relative to bcc Ba, fcc Ir and fcc Al.", "Our list of phases has no other structure of this formula, so none was compared."], "values": {"formation_energy_eV_per_atom": -0.637, "energy_above_hull_meV_per_atom": 48, "cohesive_energy_eV_per_atom": 4.76, "band_gap_eV": 0.0, "states_at_fermi_level_per_eV_per_atom": 0.27, "unenhanced_sommerfeld_coefficient_mJ_per_K2_per_mol_of_atoms": 0.64, "density_g_per_cm3": 6.98, "volume_Å3_per_atom": 18.59, "magnetic_order": "none", "formation_energy_with_spin_orbit_eV_per_atom": -0.632, "band_gap_with_spin_orbit_eV": 0.0, "states_at_fermi_level_with_spin_orbit_per_eV_per_atom": 0.27, "dimensions_of_bonding": 3, "is_polar": false, "nearest_neighbours_Å": {"Ir–Al": 2.57, "Ba–Al": 3.16}, "neighbours": {"Ba": "11 Al at 3.16 to 3.47 Å, 6 Ir (2 at 3.49, 2 at 3.52 and 2 at 3.81 Å) and 1 Ba at 3.88 Å", "Ir1": "8 Al (2 at 2.63, 4 at 2.67 and 2 at 2.70 Å) and 4 Ba at 3.49 Å [icosahedron]", "Ir2": "8 Al at 2.57 to 2.76 Å and 2 Ba at 3.52 Å", "Al1": "2 Ir at 2.70 Å, 8 Al (2 at 2.71, 2 at 2.85 and 4 at 2.91 Å) and 2 Ba at 3.16 Å [distorted icosahedron]", "Al2": "3 Ir (2 at 2.57 and 1 at 2.63 Å), 6 Al at 2.64 to 2.88 Å and 2 Ba at 3.47 Å", "Al3": "2 Ir at 2.67 Å, 6 Al at 2.71 to 3.08 Å and 2 Ba at 3.18 and 3.24 Å", "Al4": "3 Ir (1 at 2.60, 1 at 2.67 and 1 at 2.76 Å), 5 Al at 2.69 to 2.91 Å and 3 Ba (1 at 3.19, 1 at 3.26 and 1 at 3.30 Å)"}, "lowest_mixture_of_other_formulas": [{"formula": "BaIr2Al5", "space_group": "Immm", "share_of_atoms": 0.745, "formation_energy_eV_per_atom": -0.744, "structure_is_from": "Alexandria"}, {"formula": "BaIr2Al9", "space_group": "P6/mmm", "share_of_atoms": 0.168, "formation_energy_eV_per_atom": -0.625, "structure_is_by_analogy": true}, {"formula": "Ba7Al10", "space_group": "R-3m", "share_of_atoms": 0.087, "formation_energy_eV_per_atom": -0.299, "structure_is_from": "the Materials Project"}], "energy_above_that_mixture_meV_per_atom": 48}, "structure": {"cell": {"a": 13.25, "b": 7.878, "c": 9.974}, "sites": [["Ba", "8g", 0.1464, 0.1868, 0.25], ["Ir", "4a", 0, 0, 0], ["Ir", "8e", 0.3337, 0, 0], ["Al", "4c", 0, 0.8698, 0.25], ["Al", "8f", 0, 0.3335, 0.5142], ["Al", "8g", 0.1162, 0.5873, 0.25], ["Al", "16h", 0.1703, 0.1606, 0.5676]], "relaxed_in": "r²SCAN", "before_relaxation": {"source": "a guess, made by putting other elements into another crystal's structure, and relaxing or resizing it with learned potentials", "space_group": "Cmcm", "cell": {"a": 13.263, "b": 7.911, "c": 9.949}, "sites": [["Ba", "8g", 0.1474, 0.1849, 0.25], ["Ir", "4a", 0, 0, 0], ["Ir", "8e", 0.3332, 0, 0], ["Al", "4c", 0, 0.8694, 0.25], ["Al", "8f", 0, 0.3338, 0.5099], ["Al", "8g", 0.1134, 0.5838, 0.25], ["Al", "16h", 0.1702, 0.1613, 0.5694]]}}, "notes_on_the_results": {"notes": ["The relaxed crystal is itself among the listed phases, one built by analogy with a form of Ca₂Ir₃Al₉.", "No moments survive from a start with parallel spins."]}, "run_times": {"relaxation_and_ground_state": ["The learned potential PET-MAD, first guess at the structure, which DFT may not use (28 atoms): 11 s on 4 vCPUs (Intel Xeon).", "r²SCAN single point, 3 runs (28 atoms): from 16 s (3×3×3 k-mesh, spin-polarised) to 25 s (180 k-points) on 16 vCPUs (Intel Xeon), summing to 64 s.", "r²SCAN single point (28 atoms, 60 k-points, light settings): 30 s on 4 vCPUs (Intel Xeon).", "r²SCAN relaxation (28 atoms, 96 k-points, 6 steps): 13 s on 16 vCPUs (AMD EPYC).", "r²SCAN single point with band energies (28 atoms, 96 k-points, bands at 106 k-points): 47 s on 16 vCPUs (Intel Xeon).", "r²SCAN single point with density of states (28 atoms, 48 k-points, 384-point k-mesh for the density of states): 13 s on 16 vCPUs (AMD EPYC).", "r²SCAN+SOC single point with density of states (28 atoms, 48 k-points, 384-point k-mesh for the density of states): 97 s on 16 vCPUs (Intel Xeon).", "Together these used 65 vCPU-minutes."]}}